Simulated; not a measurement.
{"formula": "VW3(PO4)6", "space_group": "P1", "property": "relaxed structure and formation energy", "method": {"name": "r²SCAN+U (U = 1 eV on V and 3 eV on W)", "program": "dft", "known_error": "On oxides and halides with a U in our tests, it missed measured formation enthalpies by 0.03 eV per atom and volumes by 1% on average. Its competing phases and elements may have used any of our builds. Put on one zero, their energies agreed within 0.13 meV per atom in nine of ten, but about one magnetic run in fifty ended in another state."}, "notes": ["The values with spin–orbit coupling rest on a further run, with no atom moved and the spins started along c. All the others leave it out.", "The hull is built from a list of measured and predicted phases of these elements, in the same method. Most of those were relaxed by a learned potential and then loosely by DFT, which in a few left the potential's cell as it was.", "The energies of the metals with a U, and of O₂, F₂ and Cl₂, each have a shift that is fitted to measured formation enthalpies.", "A label such as W1 counts that element's sites, in the structure's order.", "The formation energy is relative to V's fitted energy, W's fitted energy, black P (measured enthalpies usually start from red P or else from white P, which lies higher) and O₂'s fitted energy.", "The formation energy isn't corrected for spin–orbit coupling.", "The gap in r²SCAN+U may be too narrow, but a U on Mo or W can also open a gap in a crystal that is really a metal.", "The magnetic orders were compared without spin–orbit coupling, which is strong on W, and can change which is lowest.", "r²SCAN+U can choose the wrong magnetic order, or give one to a crystal that really has none.", "With a U, an order of the d orbitals can distort a crystal far more than it really does."], "caution": "Some of these results are doubtful; see the notes after them.", "values": {"formation_energy_eV_per_atom": -2.38, "energy_above_hull_meV_per_atom": 3, "band_gap_eV": 1.23, "gap_is_direct": false, "least_direct_gap_eV": 1.24, "density_g_per_cm3": 4.17, "volume_Å3_per_atom": 13.72, "magnetic_order": "ferromagnetic", "kind_of_order_is_decided_in_this_method": false, "net_moment_μB_per_formula_unit": 5.0, "band_gap_with_spin_orbit_eV": 1.19, "dimensions_of_bonding": 3, "is_polar": true, "nearest_neighbours_Å": {"P–O": 1.48, "W–O": 1.88, "V–O": 1.97}, "neighbours": {"V": "6 O at 1.97 to 2.01 Å [VO₆ octahedron]", "W1, W2 and W3": "6 O at 1.88 to 2.00 Å [WO₆ octahedron, angles 87 to 94°]", "P1, P2, P3, P4, P5 and P6": "4 O at 1.48 to 1.58 Å", "O1, O2, O4, O6, O8, O9, O10, O11, O12, O13, O14, O15, O16, O17, O18, O19, O22 and O24": "1 P at 1.52 to 1.58 Å and 1 W at 1.88 to 2.00 Å (P–O–W 139 to 165°)", "O3, O5, O7, O20, O21 and O23": "1 P at 1.48 to 1.50 Å and 1 V at 1.97 to 2.01 Å (P–O–V 144 to 149°)"}, "lowest_mixture_of_other_formulas": [{"formula": "WO(PO4)", "space_group": "P2_12_12_1", "share_of_atoms": 0.618, "formation_energy_eV_per_atom": -2.329, "structure_is_from": "the Materials Project"}, {"formula": "VP3O9", "space_group": "Cc", "share_of_atoms": 0.382, "formation_energy_eV_per_atom": -2.471, "structure_is_from": "the Materials Project"}], "energy_above_that_mixture_meV_per_atom": 3}, "structure": {"cell": {"a": 8.567, "b": 8.569, "c": 8.826, "alpha": 61.15, "beta": 89.96, "gamma": 60.05}, "sites": [["V", "1a", 0, 0, 0], ["W", "1a", 0.2885, 0.4285, 0.8613], ["W", "1a", 0.4982, 0.9923, 0.5044], ["W", "1a", 0.7822, 0.437, 0.352], ["P", "1a", 0.1055, 0.5028, 0.1789], ["P", "1a", 0.1741, 0.9303, 0.684], ["P", "1a", 0.3916, 0.9291, 0.1793], ["P", "1a", 0.6177, 0.206, 0.6836], ["P", "1a", 0.6713, 0.2181, 0.1748], ["P", "1a", 0.8925, 0.4948, 0.6825], ["O", "1a", 0.0162, 0.1384, 0.5092], ["O", "1a", 0.0852, 0.4622, 0.7124], ["O", "1a", 0.111, 0.6828, 0.1583], ["O", "1a", 0.1375, 0.4848, 0.0111], ["O", "1a", 0.1663, 0.9378, 0.8491], ["O", "1a", 0.1753, 0.7435, 0.6982], ["O", "1a", 0.199, 0.972, 0.1435], ["O", "1a", 0.2591, 0.2854, 0.3512], ["O", "1a", 0.3648, 0.8993, 0.6519], ["O", "1a", 0.3998, 0.1167, 0.0337], ["O", "1a", 0.4512, 0.8893, 0.366], ["O", "1a", 0.4527, 0.3568, 0.7279], ["O", "1a", 0.4894, 0.3979, 0.0105], ["O", "1a", 0.5504, 0.0883, 0.6494], ["O", "1a", 0.5503, 0.7277, 0.188], ["O", "1a", 0.6228, 0.098, 0.3435], ["O", "1a", 0.6291, 0.3615, 0.5066], ["O", "1a", 0.7283, 0.3412, 0.2187], ["O", "1a", 0.7436, 0.7125, 0.6563], ["O", "1a", 0.7993, 0.0453, 0.8387], ["O", "1a", 0.8287, 0.0585, 0.1488], ["O", "1a", 0.8485, 0.5164, 0.4981], ["O", "1a", 0.8814, 0.3202, 0.8324], ["O", "1a", 0.9124, 0.5365, 0.1855]], "relaxed_in": "r²SCAN+U (U = 1 eV on V and 3 eV on W)", "before_relaxation": {"source": "a calculated one from the Materials Project", "space_group": "R3", "cell": {"a": 8.787, "c": 22.028}, "sites": [["V", "3a", 0, 0, 0], ["W", "3a", 0, 0, 0.2161], ["W", "3a", 0, 0, 0.5012], ["W", "3a", 0, 0, 0.716], ["P", "9b", 0.0004, 0.2838, 0.1071], ["P", "9b", 0.0035, 0.7134, 0.6085], ["O", "9b", 0.0213, 0.8243, 0.5513], ["O", "9b", 0.0266, 0.1963, 0.7686], ["O", "9b", 0.0305, 0.2024, 0.052], ["O", "9b", 0.0315, 0.8329, 0.2681], ["O", "9b", 0.1586, 0.4645, 0.8327], ["O", "9b", 0.1609, 0.4705, 0.1164], ["O", "9b", 0.1613, 0.6955, 0.3319], ["O", "9b", 0.1643, 0.6966, 0.6139]]}}, "notes_on_the_results": {"notes": ["DFT reaches this structure both by itself and after a learned potential has taken the relaxation's first steps. No distortion of lower symmetry was looked for, except any that an order of spins or orbitals brings, so the crystal may be unstable against one.", "The crystal's relaxation began in space group R3 with 34 atoms in the primitive cell, and didn't keep that symmetry.", "Through its 6 O, V shares corners with 6 P. Through its 6 O, each W shares corners with 6 P. Through its 4 O, each P shares corners with 1 V and 3 W.", "Another structure of this formula, one from the Materials Project in space group R3, lies 4 meV per atom above the crystal, which counts as a tie, and has nearly the same volume.", "The magnetic order is undecided, since an order that lay near or below parallel spins in rougher runs has no final run on this structure.", "Occupations of the d shells' natural orbitals, out of 1 for each spin, with U = 1 eV on V and 3 eV on W: V, majority 0.98 × 2, 0.22, 0.20, 0.13 and minority 0.19, 0.18, 0.09, 0.07 × 2; W3, majority 0.97, 0.35, 0.33, 0.29 × 2 and minority 0.34, 0.33, 0.25 × 2, 0.19; W2, majority 0.96, 0.35, 0.33, 0.29 × 2 and minority 0.34, 0.33, 0.25 × 2, 0.19; W1, majority 0.97, 0.36, 0.33, 0.30, 0.29 and minority 0.34, 0.33, 0.25, 0.24, 0.18.", "The electrons with a U may settle in several states, and this is the lowest that a search found in this cell. The orbitals with a U have less symmetry than the starting structure, and the atoms were free to follow.", "The band gap is indirect, from the zone-boundary point k = (0, 0.5, 0.5) to the zone-boundary point k = (0, 0.5, 0). Both edges of the gap belong to the majority spin. The least direct gap within one spin lies at the zone-boundary point k = (0, 0.5, 0). Here k is in the reciprocal axes of the conventional cell."]}, "run_times": {"relaxation_and_ground_state": ["The learned potential PET-OMat, first guess at the structure, which DFT may not use (34 atoms): 13 s on 4 vCPUs (AMD EPYC).", "r²SCAN+U single point, 49 runs: from 13 s (34 atoms, 3×3×3 k-mesh, spin-polarised, light settings) to 10 min (68 atoms, 64 k-points, spin-polarised) on 16 vCPUs (AMD EPYC), summing to 49 min.", "r²SCAN+U single point (34 atoms, 3×3×3 k-mesh, light settings): 18 s on 4 vCPUs (AMD EPYC).", "r²SCAN+U search for the lowest filling of the orbitals, 3 runs (34 atoms, spin-polarised, light settings): from 5.0 min to 15 min (both of those: 9 k-points) on 4 vCPUs (AMD EPYC), summing to 32 min.", "r²SCAN+U search for the lowest filling of the orbitals (68 atoms, 4 k-points, spin-polarised, light settings): 78 s on 16 vCPUs (AMD EPYC).", "r²SCAN+U relaxation, 7 runs (spin-polarised): from 29 s (34 atoms, 25 k-points, 6 steps) to 7.8 min (68 atoms, 12 k-points, 22 steps) on 16 vCPUs (AMD EPYC), summing to 17 min.", "r²SCAN+U single point, 4 runs (68 atoms, spin-polarised, light settings): from 25 s (12 k-points) to 42 s (16 k-points) on 16 vCPUs (AMD EPYC), summing to 2.1 min.", "r²SCAN+U single point with band energies, 4 runs (34 atoms, spin-polarised): from 42 s (3×3×3 k-mesh, bands at 15 k-points) to 3.3 min (108 k-points, bands at 120 k-points) on 16 vCPUs (AMD EPYC), summing to 8.8 min.", "r²SCAN+U+SOC single point with band energies (34 atoms, 3×3×3 k-mesh, bands at 15 k-points): 8.5 min on 16 vCPUs (AMD EPYC).", "Together these used 25 vCPU-hours."]}}